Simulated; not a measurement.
{"formula": "MnFeF5", "space_group": "C2/c", "property": "surface energy and band edges", "of": {"face": "(1 0 -2)", "termination": "F, with MnFeF3 at 0.37 Å beneath it as cut"}, "method": {"name": "r²SCAN+U (U = 1.7 eV on Mn and 2.5 eV on Fe) on a slab, with HSE06 for the band edges that are marked so", "program": "dft", "known_error": "Magnets with a gap are untested, and on ten faces of other crystals ionisation energies were on average 0.8 eV too low in r²SCAN and 0.4 eV off in HSE06, and up to 1.7 and 1.1 too low. No slab in those tests had a U."}, "notes": ["The slab was started in the crystal's magnetic order, and no other was tried at the face.", "The band edges are the crystal's own, and leave out the face's states in the gap.", "The moments are sizes, for each element's outermost atoms, however deep those lie. Each is within a sphere whose radius is about 0.4 of its atom's shortest bond, so a change in that bond at the face changes the value by that alone.", "The cut breaks 8.1 Mn–F (2.12 to 2.48 Å) and 4.1 Fe–F (1.98 Å) bonds per nm², for the two new faces together.", "With a U, the d or f electrons at a face may have several states, and no other was sought.", "The slab is bare and stoichiometric. A learned potential (PET-OMat) chose its cut and starting positions, from which r²SCAN+U relaxed it, with its middle held. A reconstruction may have been missed.", "The remaining notes are on the crystal's structure and ground state.", "A non-collinear magnetic order, of which none was calculated, may be lower.", "In our tests on five chlorides and bromides, the gap in r²SCAN with a U was up to 1.5 eV too narrow. We have tested no fluoride, whose gap may be several eV too narrow.", "r²SCAN+U can choose the wrong magnetic order, or give one to a crystal that really has none."], "values": {"surface_energy_J_per_m2": 0.46, "ionisation_energy_eV": 6.46, "electron_affinity_eV": 4.76, "ionisation_energy_hse06_eV": 7.13, "electron_affinity_hse06_eV": 4.44, "gap_at_face_eV": 1.59, "filled_surface_states_above_valence_top_eV": 0.11, "tensile_surface_stress_averaged_over_directions_N_per_m": 0.7, "outer_atoms_move_out_from_slab_middle_A": {"F": -0.17}, "moment_within_spheres_of_topmost_atoms_μB": {"Mn": 4.14, "Fe": 3.95}, "their_moment_within_spheres_in_the_crystal_μB": {"Mn": 4.14, "Fe": 4.04}}, "structure": {"cell": {"a": 8.672, "b": 6.299, "c": 7.5, "beta": 115.89}, "sites": [["Mn", "4e", 0, 0.4653, 0.25], ["Fe", "4a", 0, 0, 0], ["F", "4e", 0, 0.1034, 0.25], ["F", "8f", 0.0216, 0.2998, 0.9613], ["F", "8f", 0.242, 0.0367, 0.6308]], "relaxed_in": "r²SCAN+U (U = 1.7 eV on Mn and 2.5 eV on Fe)", "starting_structure": "a calculated one from the Alexandria database", "slab": {"atoms": 126, "thickness_A": 16.9, "surface_cell": {"a": 6.3, "b": 15.6, "gamma": 90.0}}}, "ground_state": {"method": "r²SCAN+U", "program": "dft", "energy_above_hull_meV_per_atom": 17, "magnetic_order": "ferrimagnetic"}, "run_times": {"this_property": ["The learned potential PET-OMat, first guess at the structure, which DFT may not use (14 atoms): 8 s on 4 vCPUs (AMD EPYC).", "The learned potential PET-OMat, screening and relaxations of candidate slabs, 4 runs: from 1.7 min (at most 96 atoms, 1 face) to 8.1 min (at most 96 atoms, 15 faces) on 16 vCPUs, summing to 16 min.", "r²SCAN+U relaxation in a fixed cell, 6 runs (spin-polarised, cell with vacuum): from 37 s (42 atoms, 9 k-points, 6 steps) to 3.4 min (126 atoms, 6 k-points, 6 steps) on 16 vCPUs (AMD EPYC), summing to 8.9 min.", "r²SCAN+U single point, 9 runs (spin-polarised): from 15 s (14 atoms, 104 k-points) to 2.1 min (126 atoms, 8 k-points, cell with vacuum) on 16 vCPUs, summing to 7.8 min.", "r²SCAN+U single point, 2 runs (14 atoms, spin-polarised): 13 s (64 k-points) and 16 s (60 k-points) on 4 vCPUs (AMD EPYC).", "r²SCAN+U single point with band energies, 3 runs (spin-polarised, cell with vacuum): from 2.4 min (84 atoms, 8 k-points, bands at 22 k-points) to 5.9 min (126 atoms, 8 k-points, bands at 14 k-points) on 16 vCPUs (AMD EPYC), summing to 11 min.", "r²SCAN+U single point with band energies (14 atoms, 45 k-points, bands at 1 k-point, spin-polarised): 6 s on 4 vCPUs (AMD EPYC).", "HSE06 single point with band energies (14 atoms, 45 k-points, bands at 3 k-points, spin-polarised): 26 s on 16 vCPUs (AMD EPYC).", "HSE06 single point, 2 runs (spin-polarised, cell with vacuum): 3.2 min (56 atoms, 6 k-points) and 3.6 min (84 atoms, 2 k-points) on 16 vCPUs (AMD EPYC).", "Together these used 13 vCPU-hours.", "These runs were for 3 cuts of its faces together."]}}